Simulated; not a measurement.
{"formula": "GaTe", "space_group": "C2/m", "property": "point defect", "of": {"defect": "Sb on Te's site", "site": ["Te", "4i", 0.3395, 0, 0.3249]}, "method": {"name": "r²SCAN+rVV10 supercell at one k-point, searched from several starting structures in PBEsol, corrected for its size, and set against HSE06's band edges", "program": "VASP 6.6.1, with our DFT code for the band edges and the permittivity, and pydefect 0.10.1 for the correction", "known_error": "Twenty-four acceptors' levels were 0.26 eV from measured ones on average, and mostly too deep; formation energies were 0.5 eV off for Schottky and Frenkel pairs, nearly all in halides, and a like calculation of neutral oxygen vacancies was 0.8 eV off."}, "notes": ["Charges from +1 to −1 were calculated, in a supercell of 48 atoms whose images lie 10.7 Å apart. There, at one mean-value k-point, away from Γ, VASP relaxed nine defect structures with PBEsol, and then, with r²SCAN+rVV10, the best at each charge that the defect held. A relaxation stops, often at its first step in the second functional, once it is predicted to gain under 4 meV more in the first or 8 meV in the second, and that gain is counted. One that runs out of steps may have up to 50 meV left. The size correction (after Kumagai and Oba) uses a static permittivity of 7.7 to 12.3 by axis. Of three sites it is on the one that is lowest at a charge of −1, by 0.10 and 0.12 eV in PBEsol. Its other charges were started only there, and on another site its levels may differ.", "The remaining notes are on the crystal's structure and ground state.", "The gap in r²SCAN+rVV10 is typically 20 to 30% too narrow, by our tests."], "caution": "Some of these results are doubtful; see the notes after them.", "structure": {"cell": {"a": 17.595, "b": 4.084, "c": 10.543, "beta": 105.3}, "sites": [["Ga", "4i", 0.0629, 0, 0.0824], ["Ga", "4i", 0.2604, 0, 0.6986], ["Ga", "4i", 0.3623, 0, 0.583], ["Te", "4i", 0.0409, 0, 0.3253], ["Te", "4i", 0.3395, 0, 0.3249], ["Te", "4i", 0.345, 0, 0.9482]], "relaxed_in": "r²SCAN+rVV10", "starting_structure": "a measured one from the Crystallography Open Database"}, "values": {"host_band_gap_eV": 1.68, "stable_charges": [0, -1], "transition_levels": [{"charges": "0/-1", "above_valence_band_eV": 0.09, "below_conduction_band_eV": 1.59, "kind": "probably a shallow acceptor"}], "formation_energy_with_fermi_level_at_valence_band_top_eV": {"0": 0.93, "-1": 1.02}, "formation_energy_with_fermi_level_in_mid_gap_eV": 0.18, "growth_for_these_energies": {"favours_the_defect": "most", "chemical_potentials_from_elements_at_0_K_eV": {"Sb": -0.41, "Te": -0.83}, "in_equilibrium_with": ["solid GaSb from the Materials Project"]}, "unpaired_electrons": {"0": 1, "-1": 0}}, "ground_state": {"method": "r²SCAN+rVV10", "program": "our DFT code", "energy_above_hull_meV_per_atom": 0, "magnetic_order": "none"}, "notes_on_the_results": {"notes": ["Aligned by the mean electrostatic potential, HSE06's valence-band top lies 0.16 eV below r²SCAN+rVV10's, and its conduction-band bottom 0.24 eV above r²SCAN+rVV10's, whose gap is 1.28 eV with the supercell's settings. These values leave out spin–orbit coupling, which narrows the ground state's gap by 0.05 eV. Unless it is said below, a deep level stays put while those edges move, so its depth changes by that edge's shift.", "At a charge of 0 the hole has a wide orbital made of the band's own states, so that hole's energy is counted from the valence-band top, and moves with it from r²SCAN to HSE06.", "At a charge of −1, it has 3 Ga at 2.63 Å, where Te had 3 Ga at 2.66 Å. At a charge of 0, with one unpaired electron, it has 3 Ga at 2.62 Å, where Te had 3 Ga at 2.66 Å.", "With the Fermi level at the valence-band top, the formation energy is 1.14 eV at a charge of +1. By these runs that charge is never stable, and in a larger cell the defect may not keep it.", "With the Fermi level less than 0.66 eV below the conduction-band bottom its energy is below zero, so it would form until it had pushed the Fermi level back.", "The level (0/−1) is probably shallow, since nearly all of its depth is the correction for the cell's size. Only the nearest neighbours are listed, so longer bonds may be left out."]}, "run_times": {"this_property": ["Our DFT code, r²SCAN single point, 2 runs (12 atoms): 7 s (36 k-points) and 12 s (120 k-points) on 4 vCPUs (AMD EPYC).", "Our DFT code, r²SCAN single point with band energies (12 atoms, 36 k-points, bands at 63 k-points): 13 s on 16 vCPUs (AMD EPYC).", "Our DFT code, r²SCAN single point with band energies, 4 runs (12 atoms): from 7 s (36 k-points, bands at 11 k-points) to 15 s (60 k-points, bands at 4 k-points) on 4 vCPUs (AMD EPYC), summing to 44 s.", "Our DFT code, HSE06 single point with band energies (12 atoms, 60 k-points, bands at 5 k-points): 2.7 min on 32 vCPUs (AMD EPYC).", "Our DFT code, r²SCAN DFPT Γ-point phonons, permittivity and Born charges with their ground state (12 atoms, 60 k-points, further k-points of its own for the field's response): 3.0 min on 16 vCPUs (AMD EPYC).", "pydefect, finite-size charge corrections, 8 runs: 1 to 3 s each on 4 vCPUs (AMD EPYC), summing to 16 s.", "Its runs, timed or not, include those on the perfect crystal, and any on an element, but not those behind its hull of competing phases."]}}